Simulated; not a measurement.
{"formula": "Fe(IO3)3", "space_group": "P6_3", "property": "lattice thermal conductivity", "of": {"temperature_K": 300}, "method": {"name": "the phonons' Boltzmann equation with three-phonon, four-phonon and isotope scattering but none by spins, and wave-like tunnelling between branches, on forces from r²SCAN", "program": "The DFT code, phono3py 4.13 and FourPhonon 1.3, with our own scripts for the force constants", "known_error": "Our test against measurement left out runs that failed such a check."}, "notes": ["The crystal is taken as perfectly ordered, and any mixing of its elements on one kind of site, as in a solid solution, would usually lower the conductivity, and greatly if their masses differ widely.", "The forces are those of the antiferromagnetic state that was calculated, at 0 K. Heat that the spins carry is left out, and so is their scattering of phonons. That scattering would lower the lattice's part, above all where the spins are disordered. In our test at 300 K, MnF₂, MnO and MnTe, and NiO and Fe₂O₃ with a U, came out at 0.7 to 1.4 times their measured conductivities, but Cr₂O₃ at 3.4 times.", "An element's sites are numbered in the order in which the structure lists them.", "Wavevectors q are in the reciprocal axes of the conventional cell.", "The values leave out spin–orbit coupling.", "The remaining notes are on the crystal's structure and ground state.", "r²SCAN can choose the wrong magnetic order, or give one to a crystal that really has none."], "caution": "Some of these results are doubtful; see the notes after them.", "values": {"conductivity_W_per_m_K": null}, "structure": {"cell": {"a": 9.277, "c": 5.251}, "sites": [["Fe", "2b", "1/3", "2/3", 0], ["I", "6c", 0.0216, 0.3363, 0.3621], ["O", "6c", 0.0503, 0.2229, 0.1112], ["O", "6c", 0.1273, 0.5466, 0.2169], ["O", "6c", 0.1885, 0.7115, 0.7705]], "relaxed_in": "r²SCAN", "starting_structure": "a calculated one from the Materials Project"}, "ground_state": {"method": "r²SCAN", "program": "dft", "energy_above_hull_meV_per_atom": 0, "magnetic_order": "antiferromagnetic"}, "notes_on_the_results": {"notes": ["The conductivity isn't settled, since the mesh of phonons is too coarse for it.", "The solution itself came to 1.39 W/(m K), as a mean over directions. That and the figures below may be far off, and count as no values. The force constants were fitted to the forces in 54 randomly displaced supercells, with Born charges found by perturbation theory with PBEsol+U, on the crystal as relaxed in that, with a U of 3.5 eV on Fe.", "By direction, the solution came to 1.43 W/(m K) in the plane of a and b, and 1.29 along c. These values by direction aren't settled, since the mesh of phonons is too coarse for them.", "The heat capacity is 2.13 MJ/(m³ K). In displacements as large as classical thermal motion's, the cubic forces are 17% of the harmonic ones. The strongest bonds set that figure, which says little of a loosely held atom. Over all the modes, most of which carry little heat, the phonons' widths are on average 2.6% of their frequencies. Four-phonon collisions make 11% of the scattering of those that carry the heat.", "Half of the heat is carried by phonons below 32 cm⁻¹, and nine tenths below 115, in a spectrum that reaches 836 and whose widest gap runs from 479 to 657. Half is carried by free paths of over 17 nm, in modes that hold 0.63% of the heat capacity. Half is carried by phonons that are faster than 1.8 km/s, and half by those that live longer than 8.4 ps. These medians follow whichever modes still carry the heat, so more scattering can raise them.", "By frequency, in steps of 25 cm⁻¹ from zero, the shares of the heat are 34, 37, 13, 4, 2, 2, 1, 0, 1 and 1%, with 4% above 250. By branch, counted from the lowest at each wavevector, the first 6 carry 29, 22, 24, 3, 4 and 2%, and the other 72 together 17%.", "These are the 8 modes with the largest shares of the heat on this mesh of 225 wavevectors, each with its number of equivalent wavevectors, its frequency, speed and lifetime, and their joint share: branch 1 at q = (1/5, 0, 1/9), ×12, 18 cm⁻¹, 2.0 km/s, 29 ps, 10.0%; branch 3 at q = (1/5, 0, 0), ×6, 31 cm⁻¹, 3.5 km/s, 14 ps, 8.8%; branch 3 at q = (0, 0, 1/9), ×2, 22 cm⁻¹, 3.0 km/s, 42 ps, 5.7%; branch 2 at q = (1/5, 0, 0), ×6, 21 cm⁻¹, 2.2 km/s, 23 ps, 5.4%; branch 3 at q = (1/5, 0, 1/9), ×12, 40 cm⁻¹, 2.7 km/s, 8.2 ps, 4.9%; branch 1 at q = (1/5, 0, 0), ×6, 17 cm⁻¹, 1.9 km/s, 26 ps, 4.8%; branch 2 at q = (1/5, 0, 1/9), ×12, 22 cm⁻¹, 1.8 km/s, 15 ps, 4.0%; branch 1 at q = (1/5, 1/5, 1/9), ×12, 30 cm⁻¹, 1.7 km/s, 10 ps, 2.0%. The modes nearest Γ also stand for the longer waves that the mesh misses, so their shares, and those of the lowest frequencies, depend on the mesh.", "It would be 10% higher without four-phonon scattering, the same with one isotope of each element, and 1% higher by relaxation times. Tunnelling between modes gives 22% of it, or 0.30 W/(m K), which is left out of the shares of the heat above. Our own correction for the longest sound waves, which phono3py's mesh samples poorly, gives 14% of the conductivity. In grains of 100 nm, whose walls scatter every phonon, it is 1.14 W/(m K), or 82% as much. That includes 0.31 W/(m K) of tunnelling, which was calculated again with the walls' scattering added to the modes' widths. Of the heat in those grains, tunnelling aside, half is carried below 40 cm⁻¹ and nine tenths below 145, and the lowest three branches carry 68%. Tunnelling isn't calculated again for the mean values without four-phonon scattering and with one isotope of each element, but is held at 0.30 W/(m K).", "By the fitted force constants, the lowest optical mode at Γ is 61 cm⁻¹, with 56% of its kinetic energy on I, 34% on O (23% on O1) and 10% on Fe; and the lowest mode of the waves that double the cell, at M, is 32 cm⁻¹, moving the atoms mostly perpendicular to c, with 66% of its kinetic energy on I, 24% on O and 10% on Fe. Under 40 cm⁻¹ the fit can be off by tens of cm⁻¹, and can hide a weak instability. A mode can be low because its atoms are heavy, so these shares needn't show which atom is held most loosely.", "A separate calculation of its harmonic spectrum, by frozen waves, found no imaginary mode at its own wavevectors.", "The remaining notes are on the crystal's structure and ground state.", "Without a U, the gap in r²SCAN of a compound with moments on an open d shell can be several times too narrow."]}, "run_times": {"this_property": ["Drawing of randomly displaced supercells: 2 s on 4 vCPUs (AMD EPYC).", "r²SCAN single point, 58 runs (spin-polarised): from 18 s (104 atoms, 4 k-points) to 3.0 min (130 atoms, 12 k-points) on 16 vCPUs, summing to 51 min.", "PBEsol+U single point (26 atoms, 45 k-points, spin-polarised): 36 s on 4 vCPUs (AMD EPYC).", "PBEsol+U single point (26 atoms, 112 k-points, spin-polarised): 17 s on 16 vCPUs (Intel Xeon).", "PBEsol+U relaxation (26 atoms, 45 k-points, spin-polarised, 9 steps): 42 s on 16 vCPUs (AMD EPYC).", "PBEsol+U single point with band energies, 3 runs (26 atoms, 112 k-points, spin-polarised): from 34 s (bands at 61 k-points) to 60 s (bands at 84 k-points) on 16 vCPUs (AMD EPYC), summing to 2.2 min.", "PBEsol+U DFPT permittivity and Born charges with their ground state (26 atoms, 54 k-points, further k-points of its own for the field's response, spin-polarised): 2.2 min on 16 vCPUs (AMD EPYC).", "phono3py and FourPhonon, phonon Boltzmann transport with three-phonon scattering and randomly sampled four-phonon processes, after a fit of force constants to given forces (26 atoms, 225 three-phonon q-points): 4.3 min on 16 vCPUs (AMD EPYC).", "Together these used 16 vCPU-hours."]}}